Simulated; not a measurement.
{"formula": "Mg3IrIn3", "space_group": "P6_3/mmc", "property": "phonon-limited electrical resistivity", "method": {"name": "An attempt at harmonic phonons and their coupling to the electrons by linear response in r²SCAN, without spin–orbit coupling", "program": "dft", "known_error": "In our tests, several metals that have been made had an imaginary phonon in PBEsol, and of the 48 that didn't, three had one in r²SCAN."}, "structure": {"cell": {"a": 8.668, "c": 4.454}, "sites": [["Mg", "6h", 0.5571, 0.1142, 0.25], ["Ir", "2c", "1/3", "2/3", 0.25], ["In", "6h", 0.1489, 0.2978, 0.25]], "relaxed_in": "r²SCAN", "starting_structure": "a calculated one from the Alexandria database"}, "values": {"resistivity_300K_microohm_cm": null}, "ground_state": {"method": "r²SCAN", "program": "dft", "energy_above_hull_meV_per_atom": 20, "magnetic_order": "none"}, "notes_on_the_results": {"notes": ["No value is given. Its phonons are real at the calculated wavevectors but come out imaginary between them, as they do in a crystal that is nearly unstable, or on a mesh that is too coarse. One such is 2.5i meV, which may be a real instability or the interpolation's fault. There were 2 runs, in which the phonons' mesh, the k-points and the Fermi surface's mesh stood for supercells of the following widths. At 13, 27 and 81 Å, some phonons came out imaginary between the calculated wavevectors. At 17, 35 and 104 Å, the same happened. No larger mesh was tried, by our limits on a calculation's memory and time. For the linear response, the crystal was first relaxed again in r²SCAN, where its volume is 0.3% smaller. Spin–orbit coupling is left out, which may matter with Ir."]}, "run_times": {"this_property": ["r²SCAN single point, 2 runs (14 atoms): 12 s (45 k-points) and 33 s (396 k-points) on 4 vCPUs (Intel Xeon).", "r²SCAN relaxation (14 atoms, 225 k-points, 5 steps): 9 s on 16 vCPUs (Intel Xeon).", "r²SCAN DFPT electron–phonon coupling with its ground state, Boltzmann resistivity and Eliashberg equations, completed despite an imaginary phonon, 2 runs (14 atoms): 14 min (96 k-points, 12-point q-mesh, 2,592-point fine k- and q-mesh) and 17 min (128 k-points, 16-point q-mesh, 3,456-point fine k- and q-mesh) on 60 vCPUs (Intel Xeon).", "Together these used 31 vCPU-hours."]}}